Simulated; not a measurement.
{"formula": "Ca2(SO4)2·H2O", "space_group": "P3_1", "property": "elastic stiffness", "method": {"name": "r²SCAN, from the stresses under small strains with the atoms relaxed, at 0 K", "program": "dft", "known_error": "In our tests of r²SCAN on semiconductors and insulators without moments, the bulk modulus was typically 6% from the measured one (167 crystals), and the shear modulus 4%, mostly too high (57)."}, "notes": ["The remaining notes are on the crystal's structure and ground state.", "The gap in r²SCAN is typically 20 to 30% too narrow, by our tests."], "caution": "Some of these results are doubtful; see the notes after them.", "structure": {"cell": {"a": 6.941, "c": 12.917}, "sites": [["Ca", "3a", 0.0223, 0.5158, 0], ["Ca", "3a", 0.0097, 0.434, 0.5175], ["H", "3a", 0.0599, 0.9915, 0.8584], ["H", "3a", -0.0545, 0.8312, 0.2227], ["S", "3a", 0.0117, 0.4687, 0.76], ["S", "3a", 0.4817, 0.034, 0.9235], ["O", "3a", 0.0288, 0.098, 0.534], ["O", "3a", 0.0957, 0.4082, 0.3373], ["O", "3a", 0.1481, 0.642, 0.683], ["O", "3a", 0.1223, 0.6066, 0.179], ["O", "3a", 0.1508, 0.418, 0.8288], ["O", "3a", 0.4205, 0.1819, 0.8688], ["O", "3a", 0.4179, 0.1461, 0.3664], ["O", "3a", 0.4558, 0.2987, 0.6407], ["O", "3a", 0.4532, 0.3462, 0.1615]], "relaxed_in": "r²SCAN", "starting_structure": "a calculated one from the Materials Project"}, "values": {"bulk_modulus_GPa": null, "shear_modulus_GPa": null, "young_modulus_GPa": null, "poisson_ratio": null, "elastically_stable": null, "elastic_constants_GPa": null, "density_g_per_cm3": 2.68}, "measured": ["Measured on CaSO4(H2O)0.5 (alloy, β-hemihydrate): density 2.637 g/cm³ (metastable, annealed 3 days).", "Measured on (CaSO4)2(H2O) (bassanite, C2): density 2.731 g/cm³ (from X-ray cell).", "Measured on CaSO4(H2O)0.5 (alloy, bassanite, C2): density 2.74 g/cm³ (synthetic hemihydrate)."], "ground_state": {"method": "r²SCAN", "program": "dft", "energy_above_hull_meV_per_atom": 25, "magnetic_order": "none"}, "notes_on_the_results": {"notes": ["A strain of about 1% moves atoms by up to 1.45 Å, and that cell ends about 7 meV per atom below the relaxed crystal. So the crystal is unstable, or only a small barrier keeps it from a lower structure, and there are no reliable elastic constants. Atoms of the site H2, counting that element's sites in the structure's order, move furthest, one of them roughly along c, under the strain ε₁ = −1% (x along a and y in the plane of a and b).", "A linear fit to the stresses all the same gives, in GPa, C₁₁ = 92.2, C₁₂ = 27.5, C₁₃ = −4.6, C₃₃ = −38.8, C₄₄ = 25.5, C₁₄ = 4.0, C₁₅ = −1.5 (atoms relaxed under strains of about 1%, x along a and y in the plane of a and b). By those the crystal would be mechanically unstable, but such a fit can't show that it is. These numbers may be far off, and don't count as results.", "That fit includes the lower structure's stress, so its numbers aren't this crystal's.", "The remaining notes are on the crystal's structure and ground state.", "Started from a learned potential's guess instead, DFT relaxes the crystal into another form, with space group P3_1 and 11.64 Å³ per atom, which is 9 meV per atom lower.", "Another structure of this formula, a measured one (COD 9012209) in space group C2, lies 16 meV per atom below the crystal."]}, "run_times": {"this_property": ["r²SCAN relaxation in a fixed cell for the elastic constants, 4 runs (45 atoms, 48 k-points): from 2.4 min (9 steps) to 6.6 min (15 steps) on 16 vCPUs, summing to 17 min."]}}